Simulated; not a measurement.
{"formula": "CoRuZnGa", "space_group": "I-4m2", "property": "orbital make-up of the electronic states", "method": {"name": "r²SCAN, with Löwdin's projections of the states", "program": "our DFT code", "known_error": "In our tests on 61 crystals, our DFT code and VASP agreed within 0.05 eV on a centre and 1 point on a share nine times in ten, but another choice of orbitals often changes a share by 10 to 60% of itself, and typically moves a centre by 0.1 eV, or by 0.3 for an early metal's d and 0.7 for a metal's p."}, "notes": ["Our DFT code projects the states on free atoms' orbitals, made orthogonal by Löwdin's method, and our own script averages over energy, so counts and shares are approximate.", "A shell's centre is the mean energy of the middle 80% of its filled states, over all its element's atoms, and its marks are the means around their 10% and 90% points. Its count includes its share of the bonds, so a formally empty shell has one too.", "In our tests against measurement (in arXiv:1505.05245 and arXiv:2007.11150), r²SCAN put the d states of Zn and Cd 1.6 to 3.2 eV too high.", "Energies are from the Fermi level, and states are counted down to −12 eV, or −17 for Zn 3d, Ga 4s and Ga 4p. A shell may have gaps between its marks, so its centre is a mean and needn't be a level. Weight in a distant band can pull a mark far out, and the centre too.", "Densities of states are of both spins, and are converged to about 5%, except beside narrow peaks and in dips. Those at the Fermi level are averaged over about 0.1 eV, so beside a steep edge they take in its tail.", "The rest of the states lies in shells that aren't named, such as most elements' outer s, or in no orbital, as between the atoms. Most metals' empty p shells aren't projected on, so their neighbours' counts and shares take in part of that weight.", "The remaining notes are on the crystal's structure and ground state.", "r²SCAN puts the magnetic metals Cr, Fe and Co too low in energy beside many of their compounds, so one that has been made can seem unstable, most of all where that element is among its competing phases.", "r²SCAN can give a metal moments that are too large, or that the real one lacks, and can choose the wrong order."], "structure": {"cell": {"a": 3.979, "c": 6.559}, "sites": [["Co", "2a", 0, 0, 0], ["Ru", "2b", 0, 0, 0.5], ["Zn", "2c", 0, 0.5, 0.25], ["Ga", "2d", 0, 0.5, 0.75]], "relaxed_in": "r²SCAN", "starting_structure": "a calculated one from the Alexandria database"}, "values": {"filled_shells": {"Co 3d": {"electrons_per_atom": 7.8, "centre_eV": -2.36, "lower_mark_eV": -4.2, "upper_mark_eV": -0.7}, "Ru 4d": {"electrons_per_atom": 7.8, "centre_eV": -2.08, "lower_mark_eV": -5.1, "upper_mark_eV": -0.5}, "Zn 3d": {"electrons_per_atom": 9.9, "centre_eV": -7.34, "lower_mark_eV": -7.6, "upper_mark_eV": -6.6}, "Ga 4s": {"electrons_per_atom": 1.2, "centre_eV": -7.46, "lower_mark_eV": -9.5, "upper_mark_eV": -3.7}, "Ga 4p": {"electrons_per_atom": 2.6, "centre_eV": -3.96, "lower_mark_eV": -7.3, "upper_mark_eV": -1.3}}, "states_at_the_fermi_level_per_eV_per_atom": 0.4, "mean_states_per_eV_per_atom_in_ranges_from_the_fermi_level": {"−1.5 to 0 eV": 1.01, "−0.3 to 0 eV": 0.6, "0 to 0.3 eV": 0.33, "0 to 1.5 eV": 0.48}, "shares_at_the_fermi_level_percent": {"Ru 4d": 52, "Co 3d": 23, "Ga 4p": 11, "Ga 4s": 2, "Zn 3d": 1, "the rest": 11}, "states_at_the_fermi_level_per_eV_per_atom_of_its_element": {"Co 3d": 0.37, "Ru 4d": 0.84, "Zn 3d": 0.02, "Ga 4s": 0.04, "Ga 4p": 0.17}}, "ground_state": {"method": "r²SCAN", "program": "our DFT code", "energy_above_hull_meV_per_atom": 111, "magnetic_order": "antiferromagnetic"}, "notes_on_the_results": {"notes": ["Within 1.5 eV of the Fermi level the density of states, per eV and atom and averaged over about 0.1 eV, is highest (1.39) at −0.95 eV. Within 1.5 eV of the Fermi level it is lowest (0.24) at +0.40 eV.", "The remaining notes are on the crystal's structure and ground state.", "The crystal's relaxation began in space group F-43m with 4 atoms in the primitive cell, and didn't keep that symmetry."]}, "run_times": {"this_property": ["Our DFT code, r²SCAN single point with density of states (8 atoms, 486 k-points, 2,890-point k-mesh for the density of states, spin-polarised): 29 s on 16 vCPUs (AMD EPYC)."]}}